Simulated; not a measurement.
{"formula": "SrZnSbI", "space_group": "R-3m", "property": "orbital make-up of the electronic states", "method": {"name": "r²SCAN+rVV10, with Löwdin's projections of the states", "program": "our DFT code", "known_error": "In our tests on 61 crystals, our DFT code and VASP agreed within 0.05 eV on a centre and 1 point on a share nine times in ten, but another choice of orbitals often changes a share by 10 to 60% of itself, and typically moves a centre by 0.1 eV, or by 0.3 for an early metal's d and 0.7 for a metal's p."}, "notes": ["Our DFT code projects the states on free atoms' orbitals, made orthogonal by Löwdin's method, and our own script averages over energy, so counts and shares are approximate.", "A shell's centre is the mean energy of the middle 80% of its filled states, over all its element's atoms, and its marks are the means around their 10% and 90% points. Its count includes its share of the bonds, so a formally empty shell has one too.", "In our tests against measurement (in arXiv:1505.05245 and arXiv:2007.11150), r²SCAN put the d states of Zn and Cd 1.6 to 3.2 eV too high.", "Energies are from the valence-band top, and states are counted down to −17 eV. A shell may have gaps between its marks, so its centre is a mean and needn't be a level. Weight in a distant band can pull a mark far out, and the centre too.", "The shares of the highest filled and the lowest empty state are means over any states that are degenerate with them. Those within 0.3 eV can differ, since a flatter band nearby can outweigh that state.", "The empty d shell of Sr is projected on for the shares, and not for the counts.", "The d shell of Sr is wide enough to take in part of the neighbours' states, so its weight in the filled states can be too high.", "These states are calculated without spin–orbit coupling, which would split I 5p and Sb 5p, and could mix or swap the make-up of the band edges.", "The remaining notes are on the crystal's structure and ground state.", "With spin–orbit coupling a gap in r²SCAN+rVV10 is usually too narrow, so it needn't be nearer the real one than the gap without."], "caution": "Some of these results are doubtful; see the notes after them.", "values": {"filled_shells": {"Zn 3d": {"electrons_per_atom": 10.0, "centre_eV": -7.31, "lower_mark_eV": -7.4, "upper_mark_eV": -7.1}, "Sb 5s": {"electrons_per_atom": 1.8, "centre_eV": -9.26, "lower_mark_eV": -10.2, "upper_mark_eV": -5.3}, "Sb 5p": {"electrons_per_atom": 4.7, "centre_eV": -2.28, "lower_mark_eV": -4.9, "upper_mark_eV": -0.8}, "I 5p": {"electrons_per_atom": 5.7, "centre_eV": -2.94, "lower_mark_eV": -3.7, "upper_mark_eV": -2.4}}, "shares_within_0.3_eV_of_the_valence_band_top_percent": {"Sb 5p": 80, "Sr 4d": 10, "I 5p": 3, "Zn 3d": 3, "the rest": 3}, "shares_within_0.3_eV_of_the_conduction_band_bottom_percent": {"Sb 5s": 13, "Sb 5p": 8, "Sr 4d": 4, "the rest": 74}, "shares_of_the_highest_filled_state_percent": {"Sb 5p": 82, "Sr 4d": 9, "I 5p": 4, "Zn 3d": 3, "the rest": 2}, "shares_of_the_lowest_empty_state_percent": {"Sb 5s": 15, "Sr 4d": 3, "the rest": 81}}, "structure": {"cell": {"a": 4.534, "c": 44.695}, "sites": [["Sr", "6c", 0, 0, 0.0857], ["Zn", "6c", 0, 0, 0.3104], ["Sb", "6c", 0, 0, 0.3725], ["I", "6c", 0, 0, 0.2049]], "relaxed_in": "r²SCAN+rVV10", "starting_structure": "a calculated one from the Alexandria database"}, "ground_state": {"method": "r²SCAN+rVV10", "program": "our DFT code", "energy_above_hull_meV_per_atom": 17, "magnetic_order": "none"}, "notes_on_the_results": {"notes": ["The rest of the states lies in shells that aren't named, such as most elements' outer s, or in no orbital, as between the atoms. At the conduction-band bottom it is so large that the named shells are a poor description. Most metals' empty p shells aren't projected on, so their neighbours' counts and shares take in part of that weight.", "The remaining notes are on the crystal's structure and ground state.", "In r²SCAN+rVV10, a gap as narrow as this crystal's is often half the real one, or less."]}, "run_times": {"this_property": ["Our DFT code, r²SCAN+rVV10 single point with density of states, 2 runs (8 atoms, 8×8×8 k-mesh, 14×14×14 k-mesh for the density of states): 53 to 71 s each on 16 vCPUs (Intel Xeon).", "Of these, the runs added for the analysis of the shells (methods run: r²SCAN+rVV10) used 19 vCPU-minutes.", "Of these, the runs added for the analysis of the band edges (methods run: r²SCAN+rVV10) used 14 vCPU-minutes.", "A calculation may also rest on runs that weren't added for it."]}}